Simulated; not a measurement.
{"formula": "LiEu3O4", "space_group": "Pnma", "property": "electric field gradients and quadrupole couplings", "method": {"name": "r²SCAN", "program": "dft", "known_error": "In our tests on 74 crystals, none a known magnet or with a U, 83 quadrupole couplings lay typically 10% from the measured ones, but small ones can be far off, and in four salts with nearly degenerate d orbitals Fe's Mössbauer splittings were mostly 1.6 to 3 times too large."}, "notes": ["The gradients are for atoms at rest. Vzz is the tensor's principal value of largest size. A coupling is the size of eQVzz/h, for the isotope's tabulated quadrupole moment Q (Stone, IAEA, INDC(NDS)-0833, 2021). A site's number counts its element's sites in the structure's order.", "Spin–orbit coupling is left out, which can move the gradients at and beside Eu. In our tests it moved some heavy elements' by next to nothing, and Bi's in Bi₂Se₃ by over half.", "We haven't compared a gradient at Eu with measurement, so the known error doesn't cover it.", "The gradients are those of the magnetic state, whose order, uneven filling of the orbitals or slight distortion can give a site a gradient or an asymmetry that the structure's symmetry forbids. Where it makes a site's atoms differ, the largest is given. An NQR line leaves out the hyperfine field of that order, which would split it.", "The remaining notes are on the crystal's structure and ground state.", "r²SCAN can make the volume of a compound of divalent Eu 5% too small.", "r²SCAN can choose the wrong magnetic order in a metal."], "caution": "Some of these results are doubtful; see the notes after them.", "structure": {"cell": {"a": 11.367, "b": 3.447, "c": 11.62}, "sites": [["Li", "4c", 0.1531, 0.25, 0.0959], ["Eu", "4c", 0.1313, 0.25, 0.574], ["Eu", "4c", 0.3591, 0.25, 0.7969], ["Eu", "4c", 0.3991, 0.25, 0.3899], ["O", "4c", 0.022, 0.25, 0.3844], ["O", "4c", 0.2394, 0.25, 0.9614], ["O", "4c", 0.2693, 0.25, 0.2181], ["O", "4c", 0.4449, 0.25, 0.6059]], "relaxed_in": "r²SCAN", "starting_structure": "a measured one from the Crystallography Open Database"}, "values": {"sites": {"Li": {"Vzz_1e21_V_per_m2": -0.05, "asymmetry": 0.02, "Vzz_axis": "at 15° to its shortest bond (to O)", "isotope": "7Li", "quadrupole_coupling_size_MHz": 0.05, "highest_NQR_line_MHz": 0.025}, "Eu1": {"Vzz_1e21_V_per_m2": 6.7, "asymmetry": 0.76, "isotope": "151Eu", "quadrupole_coupling_size_MHz": 146, "highest_NQR_line_MHz": 40.3}, "Eu2": {"Vzz_1e21_V_per_m2": null}, "Eu3": {"Vzz_1e21_V_per_m2": -11.9, "asymmetry": 0.83, "isotope": "151Eu", "quadrupole_coupling_size_MHz": 260, "highest_NQR_line_MHz": 70.8}, "O1": {"Vzz_1e21_V_per_m2": 1.32, "asymmetry": 0.09, "isotope": "17O", "quadrupole_coupling_size_MHz": 0.819, "highest_NQR_line_MHz": 0.245}, "O2": {"Vzz_1e21_V_per_m2": -2.09, "asymmetry": 0.2, "isotope": "17O", "quadrupole_coupling_size_MHz": 1.29, "highest_NQR_line_MHz": 0.384}, "O3": {"Vzz_1e21_V_per_m2": 0.41, "asymmetry": 0.37, "isotope": "17O", "quadrupole_coupling_size_MHz": 0.255, "highest_NQR_line_MHz": 0.075}, "O4": {"Vzz_1e21_V_per_m2": -0.94, "asymmetry": 0.35, "isotope": "17O", "quadrupole_coupling_size_MHz": 0.582, "highest_NQR_line_MHz": 0.171}}}, "ground_state": {"method": "r²SCAN", "program": "dft", "energy_above_hull_meV_per_atom": 0, "magnetic_order": "ferromagnetic"}, "notes_on_the_results": {"notes": ["In 10²¹ V/m², Vzz comes out as −5.03 (asymmetry 0.44) at Eu2. That isn't given as a value, since the f shell isn't half full, and this calculation can't be relied on for which of its orbitals are filled.", "Among the atoms of Li, Vzz lies along 2 different directions.", "At Eu1, Eu3, O1, O2, O3 and O4, a coarser mesh of k-points may change the gradient by up to a quarter, or by 0.04 × 10²¹ V/m² where it is small.", "Where the asymmetry is near 1, Vzz's sign and axis say little.", "The remaining notes are on the crystal's structure and ground state.", "Its Eu has a moment of about 6 μB, which marks it as trivalent, or nearly so. The real trivalent ion has no moment in its ground state, since its orbital moment, which is left out here, cancels its spin. r²SCAN also puts its one empty majority-spin 4f level at or just above the Fermi level, which closes any real gap or makes it far too narrow.", "r²SCAN puts europium's filled 4f states too high, which often closes a gap, and then makes its magnetic order unreliable. In that functional the crystal's electrons nearly fill whole bands, so the real one may well be a semiconductor."]}, "run_times": {"this_property": ["r²SCAN single point with electric field gradients, 2 runs (32 atoms, spin-polarised): 5.6 min (126 k-points) and 6.2 min (264 k-points) on 16 vCPUs (AMD EPYC)."]}}